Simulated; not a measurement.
{"material": "WB on diamond(111)", "family": "contacts to diamond", "design": {"semiconductor": "diamond", "face": "(111)", "contact": "WB", "termination": null}, "name": "WB on diamond(111)", "semiconductor": "diamond", "semiconductor_face": "(111)", "contact": "WB", "contact_structure": "relaxed from COD 9008954", "contact_space_group": "I4_1/amd", "spin": "none, so any magnetic order is left out", "terminating_element": null, "segregated_element": null, "method": "Periodic cells of alternating semiconductor and contact, each with two interfaces and its own orientation of the contact, which takes the strain. The learned potential PET-MAD chose each cell's endings and arrangement. Our DFT code then relaxed all but the semiconductor's middle in r²SCAN (PAW, 480 eV). A barrier joins r²SCAN's Fermi level to the bulk's HSE06 band edges through the electrostatic potential in that middle, with spin–orbit coupling in the valence edge. It and the interface energy are means of the cell's two interfaces. The interface energy is against the bulk semiconductor and the strained contact, whose strain energy is the learned potential's, at the chemical potentials given, which are in the middle of any range that is left free, and against the pure element for any added atoms. That with no reservoir has each cell at the potentials that favour it least, of those that the two crystals allow. A relaxation has settled once its forces are under 0.12 eV/Å and the next step promises under 0.03 eV, or once they are under 0.35 eV/Å and two steps have gained under 0.03 eV.", "check_against_measurements": {"summary": "This method failed its comparison with measurements on such contacts. Against published hole barriers of 38 contacts on bare or terminated diamond, it was 0.62 eV off (root mean square), and 0.31 eV too high on average. The difference between two contacts or terminations was 0.66 eV off, which ties with the 0.67 eV of predicting none. Compounds and interface energies are unchecked. That comparison came before terminated faces were made to keep their order, and a rerun of most of those cases was no better. The calculated gap is 5.30 eV, against a measured 5.47 (as quoted by Baumann and Nemanich, Journal of Applied Physics 83, 2072, 1998). So these values are this method's, and aren't known to be a real contact's.", "properties": {}}, "notes": ["every interface is clean and at 0 K; the search lets the outer 3 to 4 Å of each crystal mix, which for a reactive metal can take up most or all of the contact, as that may be only 11 Å thick", "the search is short and can miss the lowest arrangement, and the barriers have no image lowering or band bending", "the k-mesh is shifted to leave out the zone's centre, so states at a band's very edge aren't sampled; a negative barrier means that the Fermi level lies in the band, and its size is rough", "VASP supplied the band edges' small steps from the k-mesh to the true extrema, and the spin–orbit shift"], "caution": "Some of these results are doubtful; see the notes after them.", "electron_barrier_eV": 4.68, "hole_barrier_eV": 0.61, "hse06_band_gap_eV": 5.3, "interface_energy_J_per_m2": 3.79, "interface_energy_with_no_reservoir_J_per_m2": 3.79, "values_are": "means over the cells", "cells_without_a_result": 0, "barrier_standard_error_eV": 0.16, "barrier_standard_error_is": "from the difference between a cell's two interfaces", "chemical_potentials_against_the_elements_eV": {"C": 0.0, "W": -0.38, "B": -0.38}, "cells": [{"contact_face": "(001)", "contact_strains_percent": [2.4, -1.5], "area_angstrom2": 49.4, "formula": "C180B40W40", "electron_barrier_eV": 4.76, "hole_barrier_eV": 0.54, "interface_energy_J_per_m2": 3.73, "k_mesh": [6, 2, 1], "largest_force_eV_per_angstrom": 0.198, "relaxation_settled": true, "thickest_mixed_layer_angstrom": 0.0, "contact_atoms": 80, "contact_atoms_over_3.6_angstrom_from_the_semiconductors": 60, "structure_from_the_learned_potential": {"lattice_angstrom": [[0.0, 4.361, 0.0], [-11.33, -2.18, 0.0], [-2.126, -2.523, 37.923]], "species": ["B", "B", "B", "B", "B", "W", "W", "W", "W", "W", "W", "W", "W", "W", "W", "B", "B", "B", "B", "B", "C", "C", "C", "C", "C", "C", "C", "C", "C", "C", "C", "C", "C", "C", "C", "C", "C", "C", "C", "C", "C", "C", "C", "C", "C", "C", "C", "C", "C", "C", "C", "C", "C", "C", "C", "C", "C", "C", "C", "C", "C", "C", "C", "C", "C", "C", "C", "C", "C", "C", "C", "C", "C", "C", "C", "C", "C", "C", "C", "C", "C", "C", "C", "C", "C", "C", "C", "C", "C", "C", "C", "C", "C", "C", "C", "C", "C", "C", "C", "C", "C", "C", "C", "C", "C", "C", "C", "C", "C", "C", "C", "C", "C", "C", "C", "C", "C", "C", "C", "C", "C", "C", "C", "C", "C", "C", "C", "C", "C", "C", "C", "C", "C", "C", "C", "C", "C", "C", "C", "C", "C", "C", "C", "C", "C", "C", "C", "C", "C", "C", "C", "C", "C", "C", "C", "C", "C", "C", "C", "C", "C", "C", "C", "C", "C", "C", "C", "C", "C", "C", "C", "C", "C", "C", "C", "C", "C", "C", "C", "C", "C", "C", "C", "C", "C", "C", "C", "C", "C", "C", "C", "C", "C", "C", "C", "C", "C", "C", "C", "C", "B", "B", "B", "B", "B", "W", "W", "W", "W", "W", "W", "W", "W", "W", "W", "B", "B", "B", "B", "B", "B", "B", "B", "B", "B", "W", "W", "W", "W", "W", "W", "W", "W", "W", "W", "B", "B", "B", "B", "B", "B", "B", "B", "B", "B", "W", "W", "W", "W", "W", "W", "W", "W", "W", "W", "B", "B", "B", "B", "B"], "cartesian_positions_angstrom": [[-8.582, 2.166, -15.262], [-4.038, 2.162, -15.261], [-1.784, -0.013, -15.24], [-10.836, -0.017, -15.238], [-6.311, -0.013, -15.221], [-4.045, -0.018, -14.584], [-8.573, -0.017, -14.586], [-1.762, 2.166, -14.532], [-10.855, 2.166, -14.53], [-6.309, 2.168, -14.52], [-8.62, 2.167, -12.804], [-3.99, 2.166, -12.806], [-1.91, -0.015, -12.773], [-10.71, -0.016, -12.767], [-6.309, -0.01, -12.708], [-4.132, -0.027, -12.233], [-8.492, -0.027, -12.242], [-1.697, 2.166, -12.173], [-10.927, 2.164, -12.169], [-6.308, 2.181, -12.149], [-8.796, 2.18, -10.548], [-5.024, -0.018, -10.546], [-7.564, -0.016, -10.539], [-3.792, 2.178, -10.551], [-11.301, -2.183, -10.532], [-1.288, 2.176, -10.536], [-2.495, -0.011, -10.537], [-10.096, -0.009, -10.533], [-6.295, 2.186, -10.519], [-6.292, 0.731, -10.055], [-8.829, 0.729, -10.04], [-3.759, 0.729, -10.041], [-0.015, 2.906, -10.029], [-1.247, 0.723, -10.035], [-2.533, 2.906, -10.028], [-7.551, -1.461, -10.02], [-5.036, 2.898, -10.022], [-10.056, -1.453, -10.025], [-6.287, 0.724, -8.481], [-8.81, 0.724, -8.475], [-3.774, 0.727, -8.477], [-7.546, -1.449, -8.466], [-0.008, 2.908, -8.466], [-2.517, 2.907, -8.471], [-5.033, 2.912, -8.469], [-1.244, 0.732, -8.474], [-10.065, -1.456, -8.467], [-2.51, 1.451, -7.966], [-5.033, 1.455, -7.968], [-6.289, -0.722, -7.958], [-7.547, 1.451, -7.967], [-10.071, 1.449, -7.959], [-3.773, -0.724, -7.96], [-1.26, 3.64, -7.959], [-8.808, -0.73, -7.957], [-11.323, -0.724, -7.959], [-6.293, -0.73, -6.417], [-2.518, 1.445, -6.42], [-5.038, 1.447, -6.424], [-3.781, -0.731, -6.419], [-7.554, 1.451, -6.42], [-10.072, 1.449, -6.415], [-8.809, -0.731, -6.415], [-1.26, 3.634, -6.416], [-0.0, 1.453, -6.418], [-10.069, -0.006, -5.903], [-8.814, 2.175, -5.903], [-1.262, 2.177, -5.906], [-6.293, 2.176, -5.908], [-5.036, -0.002, -5.9], [-3.778, 2.172, -5.911], [-7.551, -0.001, -5.903], [-2.522, -0.006, -5.902], [-11.33, 2.18, -5.903], [-10.069, 0.005, -4.363], [-8.807, 2.184, -4.362], [-3.774, 2.183, -4.369], [-1.258, 2.185, -4.363], [-2.515, 0.004, -4.363], [-5.034, 0.002, -4.362], [-6.292, 2.179, -4.365], [-7.55, 0.005, -4.363], [-11.325, -2.172, -4.363], [-5.032, 2.908, -3.851], [-2.518, 2.911, -3.849], [-3.775, 0.73, -3.853], [0.004, 2.916, -3.852], [-1.256, 0.729, -3.85], [-8.81, 0.729, -3.852], [-10.065, -1.449, -3.85], [-6.291, 0.726, -3.85], [-7.548, -1.449, -3.851], [-5.036, 2.907, -2.313], [-2.518, 2.907, -2.313], [-3.777, 0.727, -2.313], [0.0, 2.907, -2.313], [-1.259, 0.727, -2.313], [-8.812, 0.727, -2.313], [-10.071, -1.454, -2.313], [-6.294, 0.727, -2.313], [-7.553, -1.454, -2.313], [-3.777, -0.727, -1.799], [-1.259, 3.634, -1.799], [-2.518, 1.454, -1.799], [-10.071, 1.454, -1.799], [0.0, 1.454, -1.799], [-7.553, 1.454, -1.799], [-8.812, -0.727, -1.799], [-5.036, 1.454, -1.799], [-6.294, -0.727, -1.799], [-3.777, -0.727, -0.257], [-1.259, 3.634, -0.257], [-2.518, 1.454, -0.257], [-10.071, 1.454, -0.257], [0.0, 1.454, -0.257], [-7.553, 1.454, -0.257], [-8.812, -0.727, -0.257], [-5.036, 1.454, -0.257], [-6.294, -0.727, -0.257], [-2.518, 0.0, 0.257], [0.0, 4.361, 0.257], [-1.259, 2.18, 0.257], [-8.812, 2.18, 0.257], [-10.071, 0.0, 0.257], [-6.294, 2.18, 0.257], [-7.553, 0.0, 0.257], [-3.777, 2.18, 0.257], [-5.036, 0.0, 0.257], [-2.518, 0.0, 1.799], [0.0, 4.361, 1.799], [-1.259, 2.18, 1.799], [-8.812, 2.18, 1.799], [-10.071, 0.0, 1.799], [-6.294, 2.18, 1.799], [-7.553, 0.0, 1.799], [-3.777, 2.18, 1.799], [-5.036, 0.0, 1.799], [-1.259, 0.727, 2.313], [-10.071, -1.454, 2.313], [0.0, 2.907, 2.313], [-7.553, -1.454, 2.313], [-8.812, 0.727, 2.313], [-5.036, 2.907, 2.313], [-6.294, 0.727, 2.313], [-2.518, 2.907, 2.313], [-3.777, 0.727, 2.313], [-1.259, 0.73, 3.85], [-10.066, -1.453, 3.852], [0.004, 2.908, 3.852], [-7.549, -1.451, 3.851], [-8.808, 0.728, 3.852], [-5.036, 2.907, 3.855], [-6.292, 0.73, 3.85], [-2.516, 2.909, 3.854], [-3.774, 0.726, 3.853], [-5.033, 1.452, 4.368], [0.002, 1.453, 4.364], [-7.549, 1.457, 4.364], [-1.255, 3.637, 4.366], [-10.067, 1.454, 4.364], [-8.809, -0.727, 4.366], [-2.517, 1.455, 4.365], [-6.292, -0.722, 4.367], [-3.777, -0.728, 4.368], [-5.038, 1.453, 5.909], [-7.549, 1.447, 5.904], [-0.001, 1.45, 5.908], [-10.071, 1.45, 5.907], [-1.259, 3.634, 5.914], [-8.81, -0.732, 5.912], [-2.518, 1.454, 5.906], [-6.3, -0.73, 5.914], [-3.782, 3.636, 5.915], [-3.778, 2.177, 6.417], [-6.297, 2.175, 6.416], [-8.806, 2.173, 6.414], [-10.075, -0.004, 6.415], [-1.262, 2.177, 6.413], [-7.554, 0.0, 6.423], [-11.322, 2.179, 6.416], [-5.043, 0.004, 6.421], [-2.522, 0.004, 6.421], [-3.781, 2.183, 7.97], [-6.298, 2.181, 7.964], [-8.796, 2.174, 7.969], [-1.272, 2.17, 7.966], [-10.079, -0.004, 7.979], [-7.567, -0.007, 7.981], [-11.316, 2.175, 7.974], [-2.506, -0.009, 7.984], [-5.036, -0.01, 7.995], [-5.042, 2.897, 8.462], [-8.832, 0.73, 8.479], [-10.041, -1.46, 8.478], [-0.03, 2.905, 8.478], [-1.234, 0.726, 8.476], [-3.77, 0.735, 8.49], [-6.306, 0.737, 8.489], [-2.531, 2.9, 8.493], [-7.538, 2.904, 8.494], [-5.039, 2.897, 10.097], [-0.425, 2.917, 10.12], [-9.659, -1.447, 10.117], [-7.217, 0.747, 10.176], [-2.859, 0.746, 10.181], [-5.035, 0.726, 10.664], [-0.636, 0.736, 10.718], [-9.444, 0.733, 10.715], [-7.352, 2.912, 10.749], [-2.723, 2.911, 10.749], [-5.039, 2.909, 12.469], [-0.492, 2.913, 12.481], [-9.587, -1.45, 12.478], [-7.299, 0.737, 12.531], [-2.774, 0.734, 12.533], [-5.04, 0.73, 13.167], [-9.565, 0.729, 13.184], [-0.514, 0.734, 13.187], [-7.313, 2.916, 13.207], [-2.768, 2.912, 13.208], [-10.703, 1.823, 14.229], [-8.443, -0.363, 14.24], [-3.91, -0.366, 14.237], [-1.635, 1.828, 14.244], [-6.168, 1.83, 14.238], [-10.701, -0.358, 14.928], [-8.443, 1.822, 14.939], [-3.914, 1.822, 14.934], [-1.63, 4.004, 14.941], [-6.16, -0.357, 14.934], [-1.64, 1.822, 16.719], [-10.702, 1.822, 16.718], [-6.172, 1.822, 16.718], [-3.903, -0.358, 16.719], [-8.436, -0.358, 16.718], [-1.638, 4.002, 17.416], [-10.703, -0.359, 17.413], [-6.17, -0.359, 17.414], [-3.906, 1.822, 17.415], [-8.437, 1.822, 17.416], [-0.506, 0.732, 18.453], [-9.568, 0.732, 18.453], [-5.036, 0.732, 18.453], [-2.771, 2.913, 18.455], [-7.304, 2.913, 18.454], [-2.772, 0.732, 19.153], [-0.504, 2.912, 19.152], [-7.302, 0.732, 19.152], [-5.038, 2.912, 19.152], [-9.571, -1.449, 19.152], [-0.512, 0.734, 20.93], [-9.559, 0.734, 20.936], [-5.029, 0.734, 20.93], [-2.77, 2.915, 20.942], [-7.312, 2.914, 20.936], [-2.772, 0.734, 21.641], [-0.512, 2.909, 21.627], [-7.31, 0.726, 21.633], [-5.034, 2.918, 21.627], [-9.566, -1.439, 21.632]]}, "structure_relaxed_in_r2scan": {"lattice_angstrom": [[0.0, 4.361, 0.0], [-11.33, -2.18, 0.0], [-2.111, -2.513, 37.867]], "species": ["B", "B", "B", "B", "B", "W", "W", "W", "W", "W", "W", "W", "W", "W", "W", "B", "B", "B", "B", "B", "C", "C", "C", "C", "C", "C", "C", "C", "C", "C", "C", "C", "C", "C", "C", "C", "C", "C", "C", "C", "C", "C", "C", "C", "C", "C", "C", "C", "C", "C", "C", "C", "C", "C", "C", "C", "C", "C", "C", "C", "C", "C", "C", "C", "C", "C", "C", "C", "C", "C", "C", "C", "C", "C", "C", "C", "C", "C", "C", "C", "C", "C", "C", "C", "C", "C", "C", "C", "C", "C", "C", "C", "C", "C", "C", "C", "C", "C", "C", "C", "C", "C", "C", "C", "C", "C", "C", "C", "C", "C", "C", "C", "C", "C", "C", "C", "C", "C", "C", "C", "C", "C", "C", "C", "C", "C", "C", "C", "C", "C", "C", "C", "C", "C", "C", "C", "C", "C", "C", "C", "C", "C", "C", "C", "C", "C", "C", "C", "C", "C", "C", "C", "C", "C", "C", "C", "C", "C", "C", "C", "C", "C", "C", "C", "C", "C", "C", "C", "C", "C", "C", "C", "C", "C", "C", "C", "C", "C", "C", "C", "C", "C", "C", "C", "C", "C", "C", "C", "C", "C", "C", "C", "C", "C", "C", "C", "C", "C", "C", "C", "B", "B", "B", "B", "B", "W", "W", "W", "W", "W", "W", "W", "W", "W", "W", "B", "B", "B", "B", "B", "B", "B", "B", "B", "B", "W", "W", "W", "W", "W", "W", "W", "W", "W", "W", "B", "B", "B", "B", "B", "B", "B", "B", "B", "B", "W", "W", "W", "W", "W", "W", "W", "W", "W", "W", "B", "B", "B", "B", "B"], "cartesian_positions_angstrom": [[-8.59, 2.164, -15.251], [-4.037, 2.16, -15.253], [-1.784, -0.017, -15.229], [-10.843, -0.017, -15.224], [-6.314, -0.017, -15.215], [-4.047, -0.02, -14.546], [-8.58, -0.021, -14.537], [-1.757, 2.154, -14.518], [-10.869, 2.172, -14.513], [-6.309, 2.163, -14.513], [-8.609, 2.164, -12.789], [-4.012, 2.17, -12.79], [-1.911, -0.01, -12.741], [-10.725, -0.014, -12.737], [-6.314, 0.0, -12.769], [-4.148, -0.027, -12.18], [-8.478, -0.034, -12.169], [-1.722, 2.17, -12.176], [-10.901, 2.17, -12.171], [-6.31, 2.188, -12.158], [-8.799, 2.184, -10.546], [-5.0, -0.014, -10.554], [-7.598, -0.019, -10.552], [-3.795, 2.184, -10.546], [-11.298, -2.178, -10.533], [-1.294, 2.175, -10.537], [-2.48, -0.01, -10.529], [-10.107, -0.006, -10.524], [-6.298, 2.204, -10.533], [-6.299, 0.736, -10.083], [-8.844, 0.74, -10.036], [-3.75, 0.738, -10.043], [-0.017, 2.907, -10.034], [-1.244, 0.723, -10.031], [-2.538, 2.91, -10.023], [-7.562, -1.455, -10.023], [-5.032, 2.907, -10.026], [-10.054, -1.449, -10.02], [-6.295, 0.722, -8.495], [-8.816, 0.724, -8.48], [-3.775, 0.725, -8.486], [-7.554, -1.448, -8.475], [-0.011, 2.908, -8.474], [-2.521, 2.906, -8.474], [-5.037, 2.914, -8.478], [-1.247, 0.728, -8.475], [-10.068, -1.455, -8.474], [-2.515, 1.452, -7.971], [-5.036, 1.454, -7.98], [-6.296, -0.724, -7.967], [-7.554, 1.453, -7.978], [-10.075, 1.453, -7.966], [-3.777, -0.724, -7.967], [-1.261, 3.635, -7.96], [-8.814, -0.726, -7.963], [-11.327, -0.727, -7.96], [-6.295, -0.722, -6.422], [-2.516, 1.452, -6.427], [-5.038, 1.451, -6.43], [-3.777, -0.729, -6.426], [-7.552, 1.453, -6.427], [-10.07, 1.455, -6.423], [-8.812, -0.724, -6.422], [-1.261, 3.634, -6.419], [0.003, 1.455, -6.42], [-10.07, 0.003, -5.907], [-8.811, 2.183, -5.911], [-1.258, 2.18, -5.909], [-6.294, 2.181, -5.917], [-5.033, -0.0, -5.912], [-3.777, 2.178, -5.914], [-7.554, 0.001, -5.91], [-2.52, 0.0, -5.909], [-11.33, 2.18, -5.909], [-10.07, 0.002, -4.366], [-8.812, 2.181, -4.367], [-3.777, 2.18, -4.37], [-1.259, 2.18, -4.369], [-2.519, -0.0, -4.367], [-5.037, -0.001, -4.369], [-6.295, 2.179, -4.372], [-7.552, 0.001, -4.368], [-11.33, -2.18, -4.368], [-5.036, 2.905, -3.856], [-2.518, 2.906, -3.855], [-3.779, 0.727, -3.855], [-0.001, 2.908, -3.854], [-1.259, 0.727, -3.854], [-8.811, 0.728, -3.854], [-10.072, -1.452, -3.855], [-6.294, 0.727, -3.855], [-7.552, -1.454, -3.856], [-5.036, 2.907, -2.313], [-2.518, 2.907, -2.313], [-3.777, 0.727, -2.313], [0.0, 2.907, -2.313], [-1.259, 0.727, -2.313], [-8.812, 0.727, -2.313], [-10.071, -1.454, -2.313], [-6.294, 0.727, -2.313], [-7.553, -1.454, -2.313], [-3.777, -0.727, -1.799], [-1.259, 3.634, -1.799], [-2.518, 1.454, -1.799], [-10.071, 1.454, -1.799], [0.0, 1.454, -1.799], [-7.553, 1.454, -1.799], [-8.812, -0.727, -1.799], [-5.036, 1.454, -1.799], [-6.294, -0.727, -1.799], [-3.777, -0.727, -0.257], [-1.259, 3.634, -0.257], [-2.518, 1.454, -0.257], [-10.071, 1.454, -0.257], [0.0, 1.454, -0.257], [-7.553, 1.454, -0.257], [-8.812, -0.727, -0.257], [-5.036, 1.454, -0.257], [-6.294, -0.727, -0.257], [-2.518, 0.0, 0.257], [0.0, 4.361, 0.257], [-1.259, 2.18, 0.257], [-8.812, 2.18, 0.257], [-10.071, 0.0, 0.257], [-6.294, 2.18, 0.257], [-7.553, 0.0, 0.257], [-3.777, 2.18, 0.257], [-5.036, 0.0, 0.257], [-2.518, 0.0, 1.799], [0.0, 4.361, 1.799], [-1.259, 2.18, 1.799], [-8.812, 2.18, 1.799], [-10.071, 0.0, 1.799], [-6.294, 2.18, 1.799], [-7.553, 0.0, 1.799], [-3.777, 2.18, 1.799], [-5.036, 0.0, 1.799], [-1.259, 0.727, 2.313], [-10.071, -1.454, 2.313], [0.0, 2.907, 2.313], [-7.553, -1.454, 2.313], [-8.812, 0.727, 2.313], [-5.036, 2.907, 2.313], [-6.294, 0.727, 2.313], [-2.518, 2.907, 2.313], [-3.777, 0.727, 2.313], [-1.26, 0.726, 3.853], [-10.072, -1.454, 3.853], [-0.0, 2.907, 3.853], [-7.552, -1.454, 3.857], [-8.812, 0.724, 3.854], [-5.035, 2.911, 3.858], [-6.293, 0.728, 3.856], [-2.519, 2.907, 3.857], [-3.778, 0.728, 3.856], [-5.036, 1.455, 4.369], [-0.001, 1.453, 4.365], [-7.553, 1.453, 4.368], [-1.259, 3.635, 4.367], [-10.07, 1.452, 4.365], [-8.812, -0.729, 4.368], [-2.519, 1.453, 4.367], [-6.293, -0.725, 4.372], [-3.777, -0.724, 4.373], [-5.032, 1.455, 5.914], [-7.55, 1.452, 5.91], [-0.0, 1.451, 5.905], [-10.066, 1.452, 5.906], [-1.253, 3.636, 5.911], [-8.815, -0.728, 5.912], [-2.517, 1.456, 5.907], [-6.291, -0.724, 5.923], [-3.777, 3.64, 5.923], [-3.775, 2.18, 6.42], [-6.291, 2.176, 6.42], [-8.807, 2.181, 6.419], [-10.081, -0.002, 6.417], [-1.26, 2.182, 6.414], [-7.556, 0.002, 6.424], [-11.316, 2.177, 6.418], [-5.035, 0.01, 6.44], [-2.513, 0.005, 6.42], [-3.769, 2.188, 7.969], [-6.298, 2.186, 7.968], [-8.793, 2.173, 7.968], [-1.276, 2.169, 7.961], [-10.092, -0.006, 7.973], [-7.586, -0.011, 7.981], [-11.314, 2.175, 7.977], [-2.487, -0.014, 7.977], [-5.034, -0.001, 8.027], [-5.033, 2.891, 8.475], [-8.856, 0.731, 8.471], [-10.039, -1.456, 8.483], [-0.035, 2.901, 8.478], [-1.222, 0.728, 8.469], [-3.731, 0.749, 8.495], [-6.337, 0.744, 8.494], [-2.528, 2.904, 8.49], [-7.538, 2.904, 8.489], [-5.028, 2.901, 10.1], [-0.436, 2.917, 10.117], [-9.615, -1.444, 10.12], [-7.192, 0.754, 10.122], [-2.862, 0.76, 10.114], [-5.028, 0.727, 10.711], [-0.615, 0.74, 10.682], [-9.427, 0.736, 10.684], [-7.326, 2.917, 10.734], [-2.729, 2.924, 10.732], [-5.029, 2.924, 12.456], [-0.471, 2.915, 12.457], [-9.583, -1.428, 12.46], [-7.292, 0.746, 12.49], [-2.759, 0.748, 12.481], [-5.025, 0.744, 13.159], [-9.556, 0.744, 13.172], [-0.497, 0.743, 13.168], [-7.302, 2.927, 13.196], [-2.75, 2.923, 13.195], [-10.692, 1.834, 14.213], [-8.432, -0.351, 14.211], [-3.894, -0.346, 14.213], [-1.62, 1.835, 14.206], [-6.154, 1.833, 14.212], [-10.693, -0.348, 14.911], [-8.434, 1.832, 14.914], [-3.899, 1.84, 14.905], [-1.617, 4.014, 14.911], [-6.15, -0.354, 14.907], [-1.633, 1.829, 16.699], [-10.686, 1.832, 16.682], [-6.176, 1.834, 16.685], [-3.879, -0.347, 16.687], [-8.422, -0.346, 16.7], [-1.625, 4.012, 17.382], [-10.691, -0.349, 17.374], [-6.159, -0.348, 17.371], [-3.895, 1.834, 17.376], [-8.426, 1.834, 17.39], [-0.496, 0.743, 18.43], [-9.556, 0.74, 18.435], [-5.025, 0.741, 18.42], [-2.76, 2.924, 18.437], [-7.292, 2.922, 18.44], [-2.766, 0.743, 19.129], [-0.487, 2.926, 19.112], [-7.275, 0.74, 19.126], [-5.029, 2.921, 19.11], [-9.572, -1.439, 19.123], [-0.505, 0.74, 20.9], [-9.552, 0.735, 20.906], [-5.018, 0.742, 20.896], [-2.757, 2.921, 20.899], [-7.301, 2.929, 20.903], [-2.759, 0.74, 21.598], [-0.501, 2.919, 21.606], [-7.296, 0.742, 21.598], [-5.018, 2.925, 21.6], [-9.556, -1.44, 21.598]]}}, {"contact_face": "(001)", "contact_strains_percent": [-1.5, -5.2], "area_angstrom2": 27.4, "formula": "C91B18W18", "electron_barrier_eV": 4.61, "hole_barrier_eV": 0.69, "interface_energy_J_per_m2": 3.85, "rough_electron_barriers_at_the_semiconductors_upper_and_lower_faces_from_the_field_in_its_middle_eV": [4.29, 4.92], "k_mesh": [6, 4, 1], "largest_force_eV_per_angstrom": 0.318, "relaxation_settled": true, "thickest_mixed_layer_angstrom": 0.0, "contact_atoms": 36, "contact_atoms_over_3.6_angstrom_from_the_semiconductors": 22, "structure_from_the_learned_potential": {"lattice_angstrom": [[0.0, 4.361, 0.0], [-6.294, -2.18, 0.0], [1.028, 2.375, 32.419]], "species": ["W", "W", "W", "B", "B", "B", "B", "B", "B", "W", "W", "W", "C", "C", "C", "C", "C", "C", "C", "C", "C", "C", "C", "C", "C", "C", "C", "C", "C", "C", "C", "C", "C", "C", "C", "C", "C", "C", "C", "C", "C", "C", "C", "C", "C", "C", "C", "C", "C", "C", "C", "C", "C", "C", "C", "C", "C", "C", "C", "C", "C", "C", "C", "C", "C", "C", "C", "C", "C", "C", "C", "C", "C", "C", "C", "C", "C", "C", "C", "C", "C", "C", "C", "C", "C", "C", "C", "C", "C", "C", "C", "C", "C", "C", "C", "C", "C", "C", "C", "C", "C", "C", "C", "W", "W", "W", "B", "B", "B", "B", "B", "B", "W", "W", "W", "W", "W", "W", "B", "B", "B", "B", "B", "B", "W", "W", "W"], "cartesian_positions_angstrom": [[-5.663, 1.817, -13.205], [-1.474, 1.808, -13.21], [-3.557, -0.358, -13.204], [-3.562, 1.789, -12.461], [-1.47, -0.343, -12.458], [-5.665, -0.364, -12.451], [-2.514, 2.896, -11.531], [-0.44, 0.729, -11.412], [-4.594, 0.719, -11.411], [-4.617, -1.476, -10.736], [-0.414, 2.923, -10.734], [-2.521, 0.707, -10.491], [-2.52, 2.896, -9.88], [-0.028, 2.912, -8.537], [-5.016, -1.452, -8.54], [-1.322, 0.717, -8.456], [-3.72, 0.718, -8.463], [-2.524, 2.905, -8.381], [-0.015, 1.441, -8.05], [-5.022, 1.443, -8.053], [-3.782, -0.719, -7.939], [-1.266, 3.639, -7.932], [-2.522, 1.445, -7.894], [-0.004, 1.447, -6.443], [-5.034, 1.45, -6.448], [-3.784, -0.724, -6.402], [-1.25, 3.634, -6.395], [-2.517, 1.451, -6.376], [-6.287, 2.18, -5.921], [-5.044, 0.003, -5.923], [-1.254, 2.175, -5.898], [-3.783, 2.176, -5.905], [-2.517, -0.003, -5.886], [-6.285, -2.179, -4.37], [-5.041, 0.007, -4.369], [-1.258, 2.183, -4.357], [-3.783, 2.177, -4.363], [-2.516, 0.0, -4.352], [-5.036, -1.448, -3.852], [-2.523, 2.908, -3.849], [-3.78, 0.726, -3.85], [-0.0, 2.91, -3.851], [-1.25, 0.726, -3.852], [-5.036, -1.454, -2.313], [-2.518, 2.907, -2.313], [-3.777, 0.727, -2.313], [0.0, 2.907, -2.313], [-1.259, 0.727, -2.313], [-3.777, -0.727, -1.799], [-1.259, 3.634, -1.799], [-2.518, 1.454, -1.799], [-5.036, 1.454, -1.799], [0.0, 1.454, -1.799], [-3.777, -0.727, -0.257], [-1.259, 3.634, -0.257], [-2.518, 1.454, -0.257], [-5.036, 1.454, -0.257], [0.0, 1.454, -0.257], [-2.518, 0.0, 0.257], [0.0, 4.361, 0.257], [-1.259, 2.18, 0.257], [-3.777, 2.18, 0.257], [-5.036, 0.0, 0.257], [-2.518, 0.0, 1.799], [0.0, 4.361, 1.799], [-1.259, 2.18, 1.799], [-3.777, 2.18, 1.799], [-5.036, 0.0, 1.799], [-1.259, 0.727, 2.313], [-5.036, -1.454, 2.313], [0.0, 2.907, 2.313], [-2.518, 2.907, 2.313], [-3.777, 0.727, 2.313], [-1.261, 0.729, 3.851], [-5.031, -1.454, 3.851], [0.0, 2.906, 3.853], [-2.517, 2.911, 3.845], [-3.778, 0.727, 3.851], [-2.519, 1.461, 4.361], [-1.259, 3.636, 4.367], [-3.776, -0.726, 4.366], [-5.033, 1.453, 4.374], [-6.291, -0.729, 4.364], [-2.514, 1.462, 5.902], [-1.249, 3.64, 5.915], [-3.763, -0.727, 5.912], [0.005, 1.455, 5.913], [-5.031, 1.451, 5.921], [-2.509, 0.017, 6.4], [-1.256, 2.183, 6.414], [-3.772, 2.18, 6.415], [0.002, 4.362, 6.432], [-5.02, -0.007, 6.432], [-2.519, 0.018, 7.97], [-1.264, 2.194, 7.984], [-3.771, 2.19, 7.982], [-0.004, 4.347, 7.999], [-5.025, -0.016, 8.006], [-2.519, 2.951, 8.448], [-5.038, -1.481, 8.477], [0.008, 2.884, 8.474], [-1.266, 0.738, 8.491], [-3.769, 0.738, 8.501], [-2.531, -0.162, 10.34], [-0.447, 2.058, 10.465], [-4.622, 2.049, 10.487], [-0.432, 4.206, 11.228], [-4.64, -0.154, 11.227], [-2.534, 2.034, 11.252], [-1.48, 3.101, 12.235], [-5.701, -1.236, 12.242], [-3.575, 0.902, 12.256], [-3.587, 3.096, 12.984], [-5.68, 0.93, 13.002], [-1.5, 0.904, 13.016], [-3.59, 0.919, 14.854], [-1.493, 3.098, 14.846], [-5.686, -1.259, 14.849], [-5.688, 0.92, 15.588], [-3.589, 3.101, 15.59], [-1.491, 0.917, 15.59], [-4.638, -0.171, 16.623], [-2.539, 2.011, 16.624], [-0.442, 4.187, 16.622], [-4.637, 2.009, 17.362], [-2.54, -0.172, 17.362], [-0.44, 2.008, 17.36]]}, "structure_relaxed_in_r2scan": {"lattice_angstrom": [[0.0, 4.361, 0.0], [-6.294, -2.18, 0.0], [1.083, 2.372, 32.398]], "species": ["W", "W", "W", "B", "B", "B", "B", "B", "B", "W", "W", "W", "C", "C", "C", "C", "C", "C", "C", "C", "C", "C", "C", "C", "C", "C", "C", "C", "C", "C", "C", "C", "C", "C", "C", "C", "C", "C", "C", "C", "C", "C", "C", "C", "C", "C", "C", "C", "C", "C", "C", "C", "C", "C", "C", "C", "C", "C", "C", "C", "C", "C", "C", "C", "C", "C", "C", "C", "C", "C", "C", "C", "C", "C", "C", "C", "C", "C", "C", "C", "C", "C", "C", "C", "C", "C", "C", "C", "C", "C", "C", "C", "C", "C", "C", "C", "C", "C", "C", "C", "C", "C", "C", "W", "W", "W", "B", "B", "B", "B", "B", "B", "W", "W", "W", "W", "W", "W", "B", "B", "B", "B", "B", "B", "W", "W", "W"], "cartesian_positions_angstrom": [[-5.667, 1.794, -13.234], [-1.482, 1.781, -13.233], [-3.558, -0.377, -13.232], [-3.569, 1.777, -12.467], [-1.468, -0.37, -12.46], [-5.668, -0.384, -12.453], [-2.519, 2.884, -11.532], [-0.441, 0.711, -11.408], [-4.59, 0.7, -11.408], [-4.627, -1.487, -10.755], [-0.41, 2.9, -10.754], [-2.511, 0.7, -10.519], [-2.512, 2.889, -9.902], [-0.028, 2.914, -8.55], [-5.016, -1.453, -8.551], [-1.325, 0.716, -8.461], [-3.719, 0.716, -8.459], [-2.52, 2.9, -8.387], [-0.015, 1.444, -8.067], [-5.026, 1.443, -8.061], [-3.778, -0.726, -7.952], [-1.264, 3.639, -7.952], [-2.523, 1.451, -7.893], [-0.007, 1.455, -6.452], [-5.032, 1.453, -6.448], [-3.785, -0.721, -6.405], [-1.255, 3.64, -6.409], [-2.517, 1.461, -6.378], [-6.291, 2.186, -5.932], [-5.044, 0.008, -5.928], [-1.255, 2.185, -5.905], [-3.782, 2.18, -5.901], [-2.519, 0.006, -5.893], [-6.292, -2.171, -4.375], [-5.04, 0.007, -4.371], [-1.254, 2.187, -4.362], [-3.78, 2.181, -4.357], [-2.518, 0.007, -4.355], [-5.038, -1.45, -3.853], [-2.518, 2.914, -3.851], [-3.781, 0.73, -3.851], [0.002, 2.917, -3.854], [-1.255, 0.734, -3.854], [-5.036, -1.454, -2.313], [-2.518, 2.907, -2.313], [-3.777, 0.727, -2.313], [0.0, 2.907, -2.313], [-1.259, 0.727, -2.313], [-3.777, -0.727, -1.799], [-1.259, 3.634, -1.799], [-2.518, 1.454, -1.799], [-5.036, 1.454, -1.799], [0.0, 1.454, -1.799], [-3.777, -0.727, -0.257], [-1.259, 3.634, -0.257], [-2.518, 1.454, -0.257], [-5.036, 1.454, -0.257], [0.0, 1.454, -0.257], [-2.518, 0.0, 0.257], [0.0, 4.361, 0.257], [-1.259, 2.18, 0.257], [-3.777, 2.18, 0.257], [-5.036, 0.0, 0.257], [-2.518, 0.0, 1.799], [0.0, 4.361, 1.799], [-1.259, 2.18, 1.799], [-3.777, 2.18, 1.799], [-5.036, 0.0, 1.799], [-1.259, 0.727, 2.313], [-5.036, -1.454, 2.313], [0.0, 2.907, 2.313], [-2.518, 2.907, 2.313], [-3.777, 0.727, 2.313], [-1.258, 0.721, 3.853], [-5.029, -1.46, 3.854], [0.002, 2.902, 3.855], [-2.52, 2.901, 3.846], [-3.777, 0.721, 3.851], [-2.518, 1.451, 4.361], [-1.261, 3.628, 4.364], [-3.772, -0.73, 4.361], [-5.033, 1.446, 4.374], [-6.288, -0.734, 4.366], [-2.52, 1.455, 5.9], [-1.261, 3.63, 5.911], [-3.778, -0.727, 5.905], [0.004, 1.444, 5.917], [-5.037, 1.454, 5.928], [-2.52, 0.011, 6.399], [-1.261, 2.174, 6.409], [-3.772, 2.18, 6.414], [-0.009, 4.353, 6.438], [-5.025, -0.008, 6.436], [-2.515, 0.017, 7.956], [-1.267, 2.198, 7.974], [-3.77, 2.195, 7.984], [-0.012, 4.348, 8.014], [-5.033, -0.01, 8.014], [-2.517, 2.952, 8.445], [-5.044, -1.477, 8.494], [-0.002, 2.885, 8.482], [-1.265, 0.733, 8.493], [-3.775, 0.74, 8.506], [-2.487, -0.191, 10.363], [-0.38, 2.061, 10.472], [-4.54, 2.016, 10.509], [-0.374, 4.178, 11.238], [-4.58, -0.179, 11.243], [-2.46, 2.02, 11.27], [-1.416, 3.071, 12.243], [-5.644, -1.256, 12.234], [-3.503, 0.868, 12.269], [-3.533, 3.071, 13.002], [-5.613, 0.904, 13.008], [-1.435, 0.877, 13.041], [-3.543, 0.89, 14.834], [-1.439, 3.073, 14.828], [-5.631, -1.292, 14.831], [-5.638, 0.891, 15.576], [-3.532, 3.074, 15.585], [-1.439, 0.89, 15.572], [-4.585, -0.197, 16.614], [-2.488, 1.987, 16.606], [-0.39, 4.16, 16.604], [-4.585, 1.984, 17.359], [-2.487, -0.193, 17.354], [-0.389, 1.978, 17.348]]}}], "notes_on_the_results": {"notes": ["at hole barriers under 0.59 eV the Fermi level is inside r²SCAN's own valence band, whose holes may hold the barrier up"]}, "run_times": ["structure search with the learned potential PET-MAD, 2 runs (127 to 260 atoms): 845 to 1,596 s each on 16 vCPUs (AMD EPYC).", "r²SCAN relaxation in our DFT code, 2 runs (127 to 260 atoms): 166 to 657 s each on 16 vCPUs (AMD EPYC).", "r²SCAN single point in our DFT code (260 atoms): 1,053 s on 16 vCPUs (Intel Xeon).", "r²SCAN single point in our DFT code (127 atoms): 124 s on 16 vCPUs (AMD EPYC)."]}